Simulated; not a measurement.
{"formula": "MgMnS2", "space_group": "R3m", "property": "band gap and magnetic moments under pressure", "method": {"name": "r²SCAN, from cells of slightly less and more volume with the shape and atoms relaxed, at 0 K", "program": "dft", "known_error": "In our tests of r²SCAN on nine mostly stiff crystals without moments, the gap's dE/d ln V was on average 1.0 eV from the measured one and its dE/dP 7 meV per GPa, though a soft crystal's error per GPa can be many times that, and those tests say nothing of a magnet's slopes."}, "notes": ["The remaining notes are on the crystal's structure and ground state.", "r²SCAN can choose the wrong magnetic order, or give one to a crystal that really has none."], "caution": "The crystal's structure or ground state is in some doubt; see the notes after the results.", "structure": {"cell": {"a": 3.968, "c": 19.458}, "sites": [["Mg", "3a", 0, 0, 0], ["Mn", "3a", 0, 0, 0.5], ["S", "3a", 0, 0, 0.3757], ["S", "3a", 0, 0, 0.8737]], "relaxed_in": "r²SCAN", "starting_structure": "a calculated one from the Alexandria database"}, "values": {"gap_slope_with_pressure_meV_per_GPa": -51.9, "gap_slope_with_log_volume_eV": 3.14, "least_direct_gap_slope_with_log_volume_eV": 3.05, "log_moment_slope_with_log_volume": 0.16, "hydrostatic_bulk_modulus_GPa": 60.5}, "ground_state": {"method": "r²SCAN", "program": "dft", "energy_above_hull_meV_per_atom": 27, "band_gap_eV": 2.49, "magnetic_order": "antiferromagnetic"}, "notes_on_the_results": {"notes": ["With 2% less and more volume (steps of 0.02 in ln V), and the shape and atoms relaxed, in the same magnetic order, the pressure changes by +1.26 and −1.16 GPa, which is a bulk modulus of 60.5 GPa. Each 1% of volume changes a by 0.33% and c by 0.33%.", "The r²SCAN gap changes by −64 meV when squeezed and by +62 meV when stretched, so dE/d ln V is 3.14 eV and dE/dP is −51.9 meV per GPa.", "The least direct gap changes by −62 meV when squeezed and by +60 meV when stretched, so its dE/d ln V is 3.05 eV and its dE/dP is −50.3 meV per GPa.", "The integral of the spin density's size, which is 1.20 μB per atom, changes by −0.33% when squeezed and by +0.31% when stretched, so d ln m/d ln V is 0.16.", "The remaining notes are on the crystal's structure and ground state.", "A non-collinear magnetic order, of which none was calculated, is likely to be lower.", "In its magnetic order, a distortion shifts atoms by up to 0.02 Å, which is averaged out in the structure that is given.", "Without a U, the gap in r²SCAN of a compound with moments on an open d shell can be several times too narrow."]}, "run_times": {"this_property": ["r²SCAN relaxation in a fixed cell, 7 runs (16 atoms, 120 k-points, spin-polarised): from 18 s (1 step) to 33 s (3 steps) on 16 vCPUs, summing to 3.1 min.", "r²SCAN single point with band energies, 3 runs (16 atoms, 120 k-points, bands at 55 k-points, spin-polarised): 24 to 29 s each on 16 vCPUs (AMD EPYC), summing to 78 s.", "Together these used 70 vCPU-minutes."]}}